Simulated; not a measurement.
{"formula": "KNiScCl6", "space_group": "P312", "property": "orbital make-up of the electronic states", "method": {"name": "r²SCAN+U+rVV10 (U = 2.4 eV on Ni), with Löwdin's projections of the states", "program": "our DFT code", "known_error": "In our tests on eleven compounds of Cr to Ni, VASP's U, which acts on other orbitals than our DFT code's, gave the d states 1 to 9 points more of the valence edge, in one made the lowest empty state another band's, and moved the d states' centre up by up to 0.4 eV and the anion's p down by up to 0.6 in the five where those were compared, while another choice of orbitals often changes a share by 10 to 60% of itself."}, "notes": ["Our DFT code projects the states on free atoms' orbitals, made orthogonal by Löwdin's method, and our own script averages over energy, so counts and shares are approximate.", "A shell's centre is the mean energy of the middle 80% of its filled states, over all its element's atoms, and its marks are the means around their 10% and 90% points. Its count includes its share of the bonds, so a formally empty shell has one too.", "Energies are from the valence-band top, and states are counted down to −12 eV, or −17 for K 3p, Sc 3d and Cl 3p. A shell may have gaps between its marks, so its centre is a mean and needn't be a level. Weight in a distant band can pull a mark far out, and the centre too.", "The U lowers the filled states of the shell that it acts on and raises the empty ones, so these figures depend on its size.", "The shares of the highest filled and the lowest empty state are means over any states that are degenerate with them. Those within 0.3 eV can differ, since a flatter band nearby can outweigh that state.", "The rest of the states lies in shells that aren't named, such as most elements' outer s, or in no orbital, as between the atoms. Most metals' empty p shells aren't projected on, so their neighbours' counts and shares take in part of that weight.", "The d shell of Sc is wide enough to take in part of the neighbours' states, so its weight in the filled states can be too high.", "The remaining notes are on the crystal's structure and ground state.", "In our tests on five chlorides and bromides, the gap in r²SCAN with a U was up to 1.5 eV too narrow.", "r²SCAN+U+rVV10 can choose the wrong magnetic order, or give one to a crystal that really has none."], "caution": "The crystal's structure or ground state is in some doubt; see the notes after the results.", "structure": {"cell": {"a": 6.343, "c": 6.8}, "sites": [["K", "1a", 0, 0, 0], ["Ni", "1d", "1/3", "2/3", 0.5], ["Sc", "1f", "2/3", "1/3", 0.5], ["Cl", "6l", 0.0085, 0.3721, 0.7058]], "relaxed_in": "r²SCAN+U+rVV10 (U = 2.4 eV on Ni)", "starting_structure": "a calculated one from the Alexandria database"}, "values": {"filled_shells": {"K 3p": {"electrons_per_atom": 6.0, "centre_eV": -11.22, "lower_mark_eV": -11.3, "upper_mark_eV": -11.2}, "Ni 3d": {"electrons_per_atom": 8.3, "centre_eV": -2.77, "lower_mark_eV": -4.6, "upper_mark_eV": -0.9}, "Sc 3d": {"electrons_per_atom": 1.5, "centre_eV": null, "lower_mark_eV": null, "upper_mark_eV": -1.0}, "Cl 3p": {"electrons_per_atom": 5.5, "centre_eV": -1.56, "lower_mark_eV": -3.2, "upper_mark_eV": -0.4}}, "shares_within_0.3_eV_of_the_valence_band_top_percent": {"Cl 3p": 87, "Ni 3d": 12, "the rest": 1}, "shares_within_0.3_eV_of_the_conduction_band_bottom_percent": {"Ni 3d": 78, "Cl 3p": 14, "Sc 3d": 5, "the rest": 3}, "shares_of_the_highest_filled_state_percent": {"Cl 3p": 87, "Ni 3d": 12, "the rest": 1}, "shares_of_the_lowest_empty_state_percent": {"Ni 3d": 78, "Cl 3p": 13, "Sc 3d": 6, "the rest": 3}, "other_spins_edge_below_the_valence_band_top_eV": 0.25, "other_spins_edge_above_the_conduction_band_bottom_eV": 0.62, "top_and_bottom_have_opposite_spins": true}, "ground_state": {"method": "r²SCAN+U+rVV10", "program": "our DFT code", "energy_above_hull_meV_per_atom": 18, "magnetic_order": "ferromagnetic", "kind_of_order_is_decided_in_this_method": false}, "notes_on_the_results": {"notes": ["Part of Sc 3d lies far down, among the s bands, which pull its lower mark down to −11.2 eV, and can pull its centre too, which comes out at −2.69 eV, so neither is given as a value.", "The highest energy at which K 3p holds most of the states is −11.16 eV, and the next band begins 6.45 eV above that.", "The remaining notes are on the crystal's structure and ground state.", "The magnetic order is undecided, since the lowest states are too close to rank with confidence."]}, "run_times": {"this_property": ["Our DFT code, r²SCAN+U+rVV10 single point with density of states (9 atoms, 100 k-points, 800-point k-mesh for the density of states, spin-polarised): 61 s on 16 vCPUs (Intel Xeon)."]}}